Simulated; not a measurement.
{"formula": "Na2AgUCl8", "space_group": "P2/m", "property": "Bader charges", "method": {"name": "r²SCAN+U (U = 1 eV on uranium), with Bader's analysis of the density", "program": "our DFT code", "known_error": "In our tests on over 100 crystals, our DFT code's and VASP's mean charges of an element differed by 0.01 e in the median, and by about 0.3 e at most, in perchlorates, where our DFT code's match a calculation with all the electrons."}, "notes": ["Sites are numbered by element in the order of the structure's list, and are given only where an element's atoms differ by 0.05 e or more.", "A Bader charge is not an oxidation state: in a salt it's usually smaller, and in an alloy it also counts how the atoms share the space.", "Our own script averages the atoms' charges, and gives any maximum of the density on a bond between two like atoms of a non-metal or metalloid to those atoms.", "The values leave out spin–orbit coupling.", "The remaining notes are on the crystal's structure and ground state.", "The ground state's moments on uranium are the spins alone, without the orbital moments that spin–orbit coupling brings. The real moments on uranium, and their order, may be quite different, or they may vanish.", "In our tests on UO₂, CeO₂ and CeF₃, the gap in r²SCAN+U was about 1 to 3 eV too narrow (against the measured gaps in Chen and Kaltsoyannis, J. Phys. Chem. C 126, 11426, 2022; Lukens et al., Chemical Science, 2023; and Itoh et al., Journal of Luminescence, 2009).", "With spin–orbit coupling a gap in r²SCAN+U is usually too narrow, so it needn't be nearer the real one than the gap without.", "r²SCAN+U can choose the wrong magnetic order, or give one to a crystal that really has none."], "caution": "The crystal's structure or ground state is in some doubt; see the notes after the results.", "values": {"mean_charges_e": {"Na": 0.9, "Ag": 0.61, "U": 2.54, "Cl": -0.62}, "charges_of_unlike_sites_e": {"Cl1": -0.72, "Cl2": -0.61, "Cl3": -0.57}, "mean_basin_volumes_Å3": {"Na": 10.0, "Ag": 23.0, "U": 17.4, "Cl": 34.3}}, "structure": {"cell": {"a": 6.14, "b": 8.716, "c": 6.413, "beta": 94.83}, "sites": [["Na", "2i", 0, 0.2227, 0], ["Ag", "1g", 0.5, 0, 0.5], ["U", "1h", 0.5, 0.5, 0.5], ["Cl", "2m", 0.2329, 0, 0.2015], ["Cl", "2n", 0.2321, 0.5, 0.1721], ["Cl", "4o", 0.2787, 0.2925, 0.66]], "relaxed_in": "r²SCAN+U (U = 1 eV on uranium)", "starting_structure": "a calculated one from the Alexandria database"}, "ground_state": {"method": "r²SCAN+U", "program": "our DFT code", "energy_above_hull_meV_per_atom": 47, "magnetic_order": "antiferromagnetic", "kind_of_order_is_decided_in_this_method": false}, "notes_on_the_results": {"notes": ["The basins leave out 2% of the cell, where the density is under 0.001 electrons per bohr³.", "The remaining notes are on the crystal's structure and ground state.", "The magnetic order is undecided, since the lowest states are too close to rank with confidence.", "The gap depends on the order: in r²SCAN+U and on the same k-points, another state, with a net moment of 1.0 μB per formula unit, has a gap that is 0.09 eV narrower."]}, "run_times": {"this_property": ["Our DFT code, r²SCAN+U single point with Bader charges (24 atoms, 54 k-points, spin-polarised): 21 s on 16 vCPUs (AMD EPYC)."]}}